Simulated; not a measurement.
{"formula": "CsRe(H3PO4)(HPO4)2", "space_group": "P-1", "property": "electric field gradients and quadrupole couplings", "method": {"name": "r²SCAN", "program": "dft", "known_error": "In our tests on 74 crystals, none a known magnet or with a U, 83 quadrupole couplings lay typically 10% from the measured ones, but small ones can be far off, and in four salts with nearly degenerate d orbitals Fe's Mössbauer splittings were mostly 1.6 to 3 times too large."}, "notes": ["The gradients are for atoms at rest. Vzz is the tensor's principal value of largest size. A coupling is the size of eQVzz/h, for the isotope's tabulated quadrupole moment Q (Stone, IAEA, INDC(NDS)-0833, 2021). A site's number counts its element's sites in the structure's order. The gradients are calculated with harder PAW data than usual, which can change the gradients at elements other than Re by about a tenth.", "Spin–orbit coupling is left out, which can move the gradients at and beside Re. In our tests it moved some heavy elements' by next to nothing, and Bi's in Bi₂Se₃ by over half.", "The gradients are those of the magnetic state, whose order, uneven filling of the orbitals or slight distortion can give a site a gradient or an asymmetry that the structure's symmetry forbids. Where it makes a site's atoms differ, the largest is given. An NQR line leaves out the hyperfine field of that order, which would split it.", "Our tests had no ²H. Where water or a CH₃, NH₃ or NH₄ group turns, a measured coupling is an average, and can be far smaller.", "The remaining notes are on the crystal's structure and ground state.", "The magnetic orders were compared without spin–orbit coupling, which is strong on Re, and can change which is lowest.", "r²SCAN can choose the wrong magnetic order, or give one to a crystal that really has none."], "caution": "Some of these results are doubtful; see the notes after them.", "structure": {"cell": {"a": 8.675, "b": 8.668, "c": 8.818, "alpha": 116.86, "beta": 102.05, "gamma": 97.34}, "sites": [["Cs", "2i", 0.1541, 0.2617, 0.4301], ["Re", "2i", 0.0605, 0.5418, 0.1412], ["H", "2i", 0.2035, 0.9744, 0.9825], ["H", "2i", 0.301, 0.9729, 0.7346], ["H", "2i", 0.4303, 0.7391, 0.3204], ["H", "2i", 0.4339, 0.3041, 0.9391], ["H", "2i", 0.443, 0.701, 0.7773], ["P", "2i", 0.1748, 0.2283, 0.8898], ["P", "2i", 0.2628, 0.7433, 0.9987], ["P", "2i", 0.3734, 0.7436, 0.5461], ["O", "2i", 0.0323, 0.2417, 0.7608], ["O", "2i", 0.1221, 0.5996, 0.8296], ["O", "2i", 0.1648, 0.3345, 0.0824], ["O", "2i", 0.1738, 0.0362, 0.8384], ["O", "2i", 0.2006, 0.6379, 0.4353], ["O", "2i", 0.2175, 0.9273, 0.0686], ["O", "2i", 0.2654, 0.6966, 0.15], ["O", "2i", 0.3338, 0.3219, 0.875], ["O", "2i", 0.3857, 0.9437, 0.6705], ["O", "2i", 0.4227, 0.7504, 0.9587], ["O", "2i", 0.4584, 0.6625, 0.655], ["O", "2i", 0.5114, 0.2568, 0.5685]], "relaxed_in": "r²SCAN", "starting_structure": "a calculated one from the Open Quantum Materials Database"}, "values": {"sites": {"Cs": {"Vzz_1e21_V_per_m2": -3.35, "asymmetry": 0.13, "isotope": "133Cs", "quadrupole_coupling_size_MHz": 0.278, "highest_NQR_line_MHz": 0.059}, "Re": {"Vzz_1e21_V_per_m2": 26.4, "asymmetry": 0.15, "Vzz_axis": "towards a neighbouring Re", "isotope": "187Re", "quadrupole_coupling_size_MHz": 1240, "highest_NQR_line_MHz": 371}, "H1": {"Vzz_1e21_V_per_m2": 2.47, "asymmetry": 0.15, "isotope": "2H", "quadrupole_coupling_size_MHz": 0.171, "highest_NQR_line_MHz": 0.134}, "H2": {"Vzz_1e21_V_per_m2": 2.43, "asymmetry": 0.14, "isotope": "2H", "quadrupole_coupling_size_MHz": 0.168, "highest_NQR_line_MHz": 0.132}, "H3": {"Vzz_1e21_V_per_m2": 3.15, "asymmetry": 0.12, "isotope": "2H", "quadrupole_coupling_size_MHz": 0.218, "highest_NQR_line_MHz": 0.17}, "H4": {"Vzz_1e21_V_per_m2": 2.61, "asymmetry": 0.13, "isotope": "2H", "quadrupole_coupling_size_MHz": 0.18, "highest_NQR_line_MHz": 0.141}, "H5": {"Vzz_1e21_V_per_m2": 2.13, "asymmetry": 0.13, "isotope": "2H", "quadrupole_coupling_size_MHz": 0.147, "highest_NQR_line_MHz": 0.115}, "P1": {"Vzz_1e21_V_per_m2": -2.85, "asymmetry": 0.41}, "P2": {"Vzz_1e21_V_per_m2": -3.51, "asymmetry": 0.61}, "P3": {"Vzz_1e21_V_per_m2": -2.53, "asymmetry": 0.09}, "O1": {"Vzz_1e21_V_per_m2": 9.32, "asymmetry": 0.59, "isotope": "17O", "quadrupole_coupling_size_MHz": 5.77, "highest_NQR_line_MHz": 1.63}, "O2": {"Vzz_1e21_V_per_m2": 9.52, "asymmetry": 0.69, "isotope": "17O", "quadrupole_coupling_size_MHz": 5.89, "highest_NQR_line_MHz": 1.64}, "O3": {"Vzz_1e21_V_per_m2": 9.32, "asymmetry": 0.62, "isotope": "17O", "quadrupole_coupling_size_MHz": 5.77, "highest_NQR_line_MHz": 1.62}, "O4": {"Vzz_1e21_V_per_m2": 8.11, "asymmetry": 0.26, "isotope": "17O", "quadrupole_coupling_size_MHz": 5.02, "highest_NQR_line_MHz": 1.49}, "O5": {"Vzz_1e21_V_per_m2": 8.33, "asymmetry": 0.39, "isotope": "17O", "quadrupole_coupling_size_MHz": 5.16, "highest_NQR_line_MHz": 1.5}, "O6": {"Vzz_1e21_V_per_m2": 11.4, "asymmetry": 0.88, "isotope": "17O", "quadrupole_coupling_size_MHz": 7.08, "highest_NQR_line_MHz": 1.91}, "O7": {"Vzz_1e21_V_per_m2": 9.48, "asymmetry": 0.78, "isotope": "17O", "quadrupole_coupling_size_MHz": 5.87, "highest_NQR_line_MHz": 1.61}, "O8": {"Vzz_1e21_V_per_m2": 11.4, "asymmetry": 0.87, "isotope": "17O", "quadrupole_coupling_size_MHz": 7.07, "highest_NQR_line_MHz": 1.91}, "O9": {"Vzz_1e21_V_per_m2": 11.6, "asymmetry": 0.76, "isotope": "17O", "quadrupole_coupling_size_MHz": 7.15, "highest_NQR_line_MHz": 1.97}, "O10": {"Vzz_1e21_V_per_m2": 8.43, "asymmetry": 0.62, "isotope": "17O", "quadrupole_coupling_size_MHz": 5.22, "highest_NQR_line_MHz": 1.47}, "O11": {"Vzz_1e21_V_per_m2": 11.2, "asymmetry": 0.72, "isotope": "17O", "quadrupole_coupling_size_MHz": 6.96, "highest_NQR_line_MHz": 1.93}, "O12": {"Vzz_1e21_V_per_m2": 11.9, "asymmetry": 0.87, "isotope": "17O", "quadrupole_coupling_size_MHz": 7.39, "highest_NQR_line_MHz": 1.99}}}, "ground_state": {"method": "r²SCAN", "program": "dft", "energy_above_hull_meV_per_atom": 0, "magnetic_order": "antiferromagnetic"}, "notes_on_the_results": {"notes": ["By Löwdin's projections, Re's d orbitals hold 5.12 electrons, and dxy + dx²−y² − (dxz + dyz)/2 − dz² is −0.30, with z along the axis of Vzz. These counts move charge from anions to cations, so they compare only between sites with like neighbours, and to about 0.03 electron. A positive imbalance makes Vzz more positive, but uneven p orbitals, which aren't counted, often outweigh it.", "Where the asymmetry is near 1, Vzz's sign and axis say little.", "The remaining notes are on the crystal's structure and ground state.", "Without a U, the gap in r²SCAN of a compound with moments on an open d shell can be several times too narrow."]}, "run_times": {"this_property": ["r²SCAN single point with electric field gradients (44 atoms, 96 k-points, spin-polarised, 800 eV cutoff): 13 min on 16 vCPUs (AMD EPYC).", "r²SCAN single point (44 atoms, 96 k-points, spin-polarised): 4.1 min on 16 vCPUs (AMD EPYC).", "Together these used 4.6 vCPU-hours."]}}